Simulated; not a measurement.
{"formula": "MgPt3Si2", "space_group": "C2/m", "property": "Bader charges", "method": {"name": "r²SCAN, with Bader's analysis of the density", "program": "our DFT code", "known_error": "In our tests on over 100 crystals, our DFT code's and VASP's mean charges of an element differed by 0.01 e in the median, and by about 0.3 e at most, in perchlorates, where our DFT code's match a calculation with all the electrons."}, "notes": ["Sites are numbered by element in the order of the structure's list, and are given only where an element's atoms differ by 0.05 e or more.", "A Bader charge is not an oxidation state: in a salt it's usually smaller, and in an alloy it also counts how the atoms share the space.", "Our own script averages the atoms' charges, and gives any maximum of the density on a bond between two like atoms of a non-metal or metalloid to those atoms.", "Electrons between the atoms, as in an electride, count as an atom's unless the density has a maximum there.", "The values leave out spin–orbit coupling."], "structure": {"cell": {"a": 16.034, "b": 3.91, "c": 9.532, "beta": 105.08}, "sites": [["Mg", "2a", 0, 0, 0], ["Mg", "4i", 0.1623, 0, 0.718], ["Pt", "2d", 0, 0.5, 0.5], ["Pt", "4i", 0.026, 0, 0.3096], ["Pt", "4i", 0.2191, 0, 0.3929], ["Pt", "4i", 0.319, 0, 0.0553], ["Pt", "4i", 0.3903, 0, 0.8184], ["Si", "4i", 0.19, 0, 0.1287], ["Si", "4i", 0.3625, 0, 0.5511], ["Si", "4i", 0.454, 0, 0.216]], "relaxed_in": "r²SCAN", "starting_structure": "a calculated one from the Alexandria database"}, "values": {"mean_charges_e": {"Mg": 1.68, "Pt": -1.37, "Si": 1.21}, "charges_of_unlike_sites_e": {"Pt1": -1.03, "Pt2": -1.37, "Pt3": -1.31, "Pt4": -1.71, "Pt5": -1.24, "Si1": 1.16, "Si2": 1.08, "Si3": 1.4}, "mean_basin_volumes_Å3": {"Mg": 6.2, "Pt": 22.7, "Si": 11.0}}, "ground_state": {"method": "r²SCAN", "program": "our DFT code", "energy_above_hull_meV_per_atom": 74, "magnetic_order": "none"}, "run_times": {"this_property": ["Our DFT code, r²SCAN single point with Bader charges (18 atoms, 360 k-points): 81 s on 16 vCPUs (Intel Xeon)."]}}